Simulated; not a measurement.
{"formula": "HfZr3Au2", "space_group": "P4mm", "property": "Mössbauer parameters", "of": {"nucleus": "197Au"}, "method": {"name": "r²SCAN", "program": "dft", "known_error": "Those of linear gold(I) were 11 to 38% too small, and those of square-planar gold(III) up to 1.9 mm/s off, most of all where the measured one is near zero."}, "notes": ["Spin–orbit coupling is left out, which can move the gradients at and beside Hf and Au. In our tests it moved some heavy elements' by next to nothing, and Bi's in Bi₂Se₃ by over half.", "The line was fitted to shifts from −1.47 to +2.45 mm/s, so one outside that range may be further off."], "structure": {"cell": {"a": 3.279, "c": 11.694}, "sites": [["Hf", "1a", 0, 0, 0], ["Zr", "1a", 0, 0, 0.3188], ["Zr", "1b", 0.5, 0.5, 0.5006], ["Zr", "1b", 0.5, 0.5, 0.8231], ["Au", "1a", 0, 0, 0.6601], ["Au", "1b", 0.5, 0.5, 0.1507]], "relaxed_in": "r²SCAN", "starting_structure": "a guess, made by putting other elements into another crystal's structure, and relaxing or resizing it with learned potentials"}, "values": {"sites": {"Au1": {"isomer_shift_mm_per_s": null, "quadrupole_splitting_mm_per_s": -2.28, "Vzz_1e21_V_per_m2": -21.5, "asymmetry": 0, "Vzz_axis": "along c"}, "Au2": {"isomer_shift_mm_per_s": null, "quadrupole_splitting_mm_per_s": -2.49, "Vzz_1e21_V_per_m2": -23.5, "asymmetry": 0, "Vzz_axis": "along c"}}}, "ground_state": {"method": "r²SCAN", "program": "dft", "energy_above_hull_meV_per_atom": 1, "magnetic_order": "none"}, "notes_on_the_results": {"notes": ["The parameters are for atoms at rest. Velocities are for the γ ray of 77.3 keV. The splitting has the sign of eQVzz, for the ground level's tabulated quadrupole moment Q of +547 mb (Stone, IAEA, INDC(NDS)-0833, 2021). A site's number counts its element's sites in the structure's order.", "At Au1 the isomer shift comes out as +5.52 mm/s.", "At Au2 the isomer shift comes out as +5.56 mm/s.", "By Löwdin's projections in the DFT code, Au1's d orbitals hold 9.58 electrons, and dxy + dx²−y² − (dxz + dyz)/2 − dz² is −0.01, with z along the axis of Vzz; Au2's d orbitals hold 9.55 electrons, and dxy + dx²−y² − (dxz + dyz)/2 − dz² is −0.01, with z along the axis of Vzz. These counts move charge from anions to cations, so they compare only between sites with like neighbours, and to about 0.03 electron. A positive imbalance makes Vzz more positive, but uneven p orbitals, which aren't counted, often outweigh it.", "The isomer shift is against a source in Pt, from the density at the nucleus by a straight line that is fitted to the measured shifts of 12 sites. It misses those by nearly a fifth of their range, so the shift isn't given as a value."]}, "run_times": {"this_property": ["r²SCAN single point with electric field gradients (6 atoms, 3,240 k-points): 4.5 min on 4 vCPUs (Intel Xeon).", "r²SCAN single point with electric field gradients on a coarser k-mesh as a check (6 atoms, 1,536 k-points): 1.8 min on 4 vCPUs (Intel Xeon).", "r²SCAN single point (6 atoms, 726 k-points): 25 s on 4 vCPUs (AMD EPYC).", "Together these used 27 vCPU-minutes."]}}